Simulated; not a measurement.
{"material": "HfSe₃ on SnS₂", "family": "stacked monolayers of unlike semiconductors", "design": {"first": "SnS2", "second": "HfSe3"}, "what": "The band offsets of one monolayer on another. The barrier for an electron is the second sheet's conduction edge less the first's, and for a hole the first's valence edge less the second's. Where a sheet's two faces are of different elements, the one named last faces the other sheet. A polar sheet's free structure may be given either way up. No sheet's stability was tested. Structures are Cartesian, in Å.", "method": "Each free sheet is relaxed in r²SCAN+rVV10 within its structure type, after a rough relaxation in PBEsol. Its band edges against the vacuum are HSE06's, with r²SCAN's shift by spin–orbit coupling. A slightly strained common cell, relaxed in r²SCAN+rVV10, adds the dipole that joining makes. It stands for a twisted or incommensurate stack, on which the spacing and binding depend. The sheets' mixing of states and screening of each other are left out, as are excitons, and an alloy is one ordered cell. All is in VASP, without spin polarisation.", "check_against_measurements": {"summary": "No barrier for electrons was scored against a measurement in this family. Five between dichalcogenides of Mo, W or Pt were missed by 0.07 eV on average (Baranowski 2017, Li 2021, Catanzaro 2023, Zhao 2024, Zhang 2025). The one that was found for another sheet, from MoS₂ into BN, is converted from two measurements for holes that disagree (Xing 2020, Huberich 2026), and the calculation is 1.3 eV under their mean. The barrier for holes failed its check, mostly through doubtful measurements that it missed by up to 2.8 eV, as from WSe₂ into SnS₂ (Zribi 2019). It was 0.4 to 0.5 eV too small into BN from three dichalcogenides (Ulstrup 2019, Sushko 2020, Magorrian 2022), and 0.4 too large from MoSe₂ into PbI₂ (Xiao 2020). From WS₂ into GaS it is 0.97 eV, against 0.58 for stoichiometric GaS and 0.92 for a sulphur-poor film (Lu 2021). The least change below is a guess from those misses. No binding energy was checked.", "properties": {"barrier for electrons": {"bar": "unchecked", "least_change_taken_as_resolved": "0.6 eV"}}, "failed": {"barrier for holes": "an error in a change of 1.12 eV, against a bar of 0.35 and 1.07 for predicting no change, mostly through three doubtful measurements among nine"}}, "caution": "Some of these results are doubtful; see the notes after them.", "first": {"name": "SnS2", "formula": "SnS2", "structure_type": "octahedra, like CdI₂", "edges_against_the_facing_vacuum_eV": {"r2SCAN": {"valence": -7.094, "conduction": -5.125}, "HSE06": {"valence": -7.396, "conduction": -4.936}, "HSE06_with_spin_orbit_shift": {"valence": -7.391, "conduction": -4.934}}, "edges_in_this_cell's_zone": ["0.28 Å⁻¹ from Γ", "M"], "gap_eV": 2.457, "least_direct_gap_eV": 2.74, "vacuum_rise_from_far_to_facing_side_eV": 0.0, "before_relaxing": {"symbols": ["S", "Sn", "S"], "cell": [[3.4892, 0.0, 0.0], [-1.7446, 3.021736, 0.0], [0.0, 0.0, 16.753491]], "positions": [[-0.0, 2.014491, 7.0], [0.0, 0.0, 8.376745], [1.7446, 1.007245, 9.753491]]}, "relaxed": {"symbols": ["S", "Sn", "S"], "cell": [[3.656027, 0.0, 0.0], [-1.828014, 3.166213, 0.0], [0.0, 0.0, 16.933342]], "positions": [[-0.0, 2.110808, 7.0], [-0.0, 0.0, 8.466671], [1.828014, 1.055404, 9.933342]]}}, "second": {"name": "HfSe3", "formula": "HfSe3", "structure_type": "chains of trigonal prisms, like ZrSe₃", "edges_against_the_facing_vacuum_eV": {"r2SCAN": {"valence": -5.581, "conduction": -4.835}, "HSE06": {"valence": -5.812, "conduction": -4.623}, "HSE06_with_spin_orbit_shift": {"valence": -5.667, "conduction": -4.614}}, "edges_in_this_cell's_zone": ["Γ", "0.60 Å⁻¹ from Γ"], "gap_eV": 1.053, "least_direct_gap_eV": 1.245, "vacuum_rise_from_far_to_facing_side_eV": 0.0, "before_relaxing": {"symbols": ["Se", "Hf", "Se", "Se", "Hf", "Se", "Se", "Se"], "cell": [[3.7495, 0.0, 0.0], [0.0, 5.448172, 0.0], [0.0, 0.0, 20.192354]], "positions": [[2.812125, 4.730988, 7.0], [0.937375, 3.537263, 8.615598], [2.812125, 2.343537, 7.0], [2.812125, 3.537263, 10.597301], [2.812125, 0.813177, 11.576756], [0.937375, 0.813177, 9.595053], [0.937375, 5.067623, 13.192354], [0.937375, 2.006902, 13.192354]]}, "relaxed": {"symbols": ["Se", "Hf", "Se", "Se", "Hf", "Se", "Se", "Se"], "cell": [[3.722391, 0.0, 0.0], [0.0, 5.417273, 0.0], [0.0, 0.0, 20.156427]], "positions": [[2.791793, 4.696473, 7.0], [0.930598, 3.517202, 8.612925], [2.791793, 2.337931, 7.0], [2.791793, 3.517202, 10.576239], [2.791793, 0.808565, 11.543501], [0.930598, 0.808565, 9.580187], [0.930598, 5.046568, 13.156427], [0.930598, 1.987836, 13.156427]]}}, "alignment": "type II, with electrons in SnS₂ and holes in HfSe₃, 0.81 eV apart", "barriers_from_first_into_second_eV": {"electron": 0.239, "hole": -1.643}, "stack": {"principal_strains": [[0.0218, 0.001], [-0.001, -0.0205]], "spacing_A": 3.461, "rigid_binding_meV_per_A2": 14.48, "rise_of_second_sheet_by_the_dipole_eV": -0.08, "before_relaxing": {"symbols": ["S", "Sn", "S", "S", "Sn", "S", "S", "Sn", "S", "S", "Sn", "S", "S", "Sn", "S", "S", "Sn", "S", "S", "Sn", "S", "S", "Sn", "S", "S", "Sn", "S", "S", "Sn", "S", "Se", "Hf", "Se", "Se", "Hf", "Se", "Se", "Se", "Se", "Hf", "Se", "Se", "Hf", "Se", "Se", "Se", "Se", "Hf", "Se", "Se", "Hf", "Se", "Se", "Se", "Se", "Hf", "Se", "Se", "Hf", "Se", "Se", "Se", "Se", "Hf", "Se", "Se", "Hf", "Se", "Se", "Se", "Se", "Hf", "Se", "Se", "Hf", "Se", "Se", "Se"], "cell": [[6.453784, 0.0, 0.0], [-0.253258, 18.345594, 0.0], [0.0, 0.0, 26.428769]], "positions": [[4.099915, 14.676476, 7.0], [2.99896, 16.511035, 8.466671], [1.948654, 14.676475, 9.933342], [0.898349, 12.841916, 7.0], [-0.202607, 14.676475, 8.466671], [5.200872, 12.841916, 9.933342], [4.150567, 11.007357, 7.0], [3.049611, 12.841916, 8.466671], [1.999306, 11.007356, 9.933342], [0.949001, 9.172797, 7.0], [-0.151955, 11.007356, 8.466671], [5.251523, 9.172797, 9.933342], [4.201219, 7.338238, 7.0], [3.100263, 9.172797, 8.466671], [2.049957, 7.338238, 9.933342], [0.999653, 5.503679, 7.0], [-0.101303, 7.338238, 8.466671], [5.302175, 5.503678, 9.933342], [4.25187, 3.669119, 7.0], [3.150914, 5.503678, 8.466671], [2.100609, 3.669119, 9.933342], [1.050304, 1.83456, 7.0], [-0.050652, 3.669119, 8.466671], [5.352827, 1.834559, 9.933342], [4.302522, 0.0, 7.0], [3.201566, 1.834559, 8.466671], [2.151261, -0.0, 9.933342], [0.847698, 16.511035, 7.0], [0.0, 0.0, 8.466671], [5.15022, 16.511034, 9.933342], [6.586326, 10.514028, 19.428769], [0.241275, 12.708428, 17.815844], [4.69474, 11.845229, 19.428769], [5.640533, 11.179629, 15.85253], [3.468167, 12.708428, 14.885268], [4.522692, 14.237227, 16.848582], [1.467849, 11.845228, 13.272342], [5.468485, 13.571627, 13.272342], [4.477274, 7.456429, 19.428769], [4.586007, 9.650829, 17.815844], [2.585689, 8.78763, 19.428769], [3.531481, 8.12203, 15.85253], [1.359115, 9.650829, 14.885268], [2.41364, 11.179628, 16.848582], [5.812581, 8.787629, 13.272342], [3.359433, 10.514028, 13.272342], [2.368222, 4.39883, 19.428769], [2.476955, 6.59323, 17.815844], [0.476637, 5.730031, 19.428769], [1.42243, 5.064431, 15.85253], [5.703847, 6.59323, 14.885268], [0.304589, 8.122029, 16.848582], [3.703529, 5.73003, 13.272342], [1.250381, 7.456429, 13.272342], [6.712955, 1.341231, 19.428769], [0.367904, 3.535631, 17.815844], [4.82137, 2.672432, 19.428769], [5.767162, 2.006832, 15.85253], [3.594796, 3.535631, 14.885268], [4.649321, 5.06443, 16.848582], [1.594478, 2.672431, 13.272342], [5.595114, 4.39883, 13.272342], [4.350645, 16.629226, 19.428769], [4.712636, 0.478032, 17.815844], [2.45906, 17.960427, 19.428769], [3.404852, 17.294827, 15.85253], [1.485744, 0.478032, 14.885268], [2.54027, 2.006831, 16.848582], [5.685952, 17.960426, 13.272342], [3.486062, 1.341231, 13.272342], [2.241593, 13.571627, 19.428769], [2.350326, 15.766027, 17.815844], [0.350008, 14.902828, 19.428769], [1.295801, 14.237228, 15.85253], [5.577218, 15.766027, 14.885268], [0.17796, 17.294826, 16.848582], [3.5769, 14.902827, 13.272342], [1.123752, 16.629226, 13.272342]]}, "relaxed": {"symbols": ["S", "Sn", "S", "S", "Sn", "S", "S", "Sn", "S", "S", "Sn", "S", "S", "Sn", "S", "S", "Sn", "S", "S", "Sn", "S", "S", "Sn", "S", "S", "Sn", "S", "S", "Sn", "S", "Se", "Hf", "Se", "Se", "Hf", "Se", "Se", "Se", "Se", "Hf", "Se", "Se", "Hf", "Se", "Se", "Se", "Se", "Hf", "Se", "Se", "Hf", "Se", "Se", "Se", "Se", "Hf", "Se", "Se", "Hf", "Se", "Se", "Se", "Se", "Hf", "Se", "Se", "Hf", "Se", "Se", "Se", "Se", "Hf", "Se", "Se", "Hf", "Se", "Se", "Se"], "cell": [[6.453784, 0.0, 0.0], [-0.253258, 18.345594, 0.0], [0.0, 0.0, 26.571724]], "positions": [[4.096838, 14.680152, 7.014788], [2.996405, 16.507283, 8.472451], [1.940942, 14.668305, 9.923836], [0.898671, 12.844332, 7.00902], [6.249663, 14.675091, 8.466563], [5.194192, 12.833886, 9.912123], [4.149108, 11.013681, 7.000048], [3.047763, 12.840408, 8.46035], [1.995994, 10.998322, 9.904501], [0.946514, 9.17066, 7.004898], [6.300116, 11.006636, 8.453889], [5.245052, 9.17494, 9.902843], [4.201963, 7.33388, 7.0], [3.100126, 9.172046, 8.448394], [2.057207, 7.338238, 9.906053], [0.996674, 5.501438, 7.008584], [-0.102804, 7.337237, 8.456902], [5.305652, 5.510739, 9.914253], [4.255556, 3.665327, 7.014883], [3.150801, 5.506061, 8.457506], [2.107554, 3.680259, 9.920646], [1.052042, 1.837332, 7.017472], [6.403812, 3.670737, 8.468844], [5.358709, 1.836751, 9.931921], [4.302877, -0.000612, 7.020991], [3.203845, 1.838332, 8.472823], [2.148944, 0.002053, 9.924342], [0.849211, 16.511219, 7.016257], [-0.000115, 0.000739, 8.469816], [5.149888, 16.504226, 9.926742], [0.154851, 10.50562, 19.571255], [0.242403, 12.708352, 17.955311], [4.67325, 11.853951, 19.567691], [5.640619, 11.179686, 15.986291], [3.469998, 12.711719, 14.989709], [4.523068, 14.238489, 16.962043], [1.444528, 11.859213, 13.382942], [5.502525, 13.573245, 13.402573], [4.499503, 7.447771, 19.571495], [4.586931, 9.650084, 17.95641], [2.563978, 8.795962, 19.568032], [3.531234, 8.121294, 15.986402], [1.362353, 9.651327, 14.996377], [2.416944, 11.180835, 16.962462], [5.790616, 8.798147, 13.405067], [3.378741, 10.508407, 13.358788], [2.390252, 4.389817, 19.571636], [2.477253, 6.592294, 17.956429], [0.454851, 5.738135, 19.567746], [1.422792, 5.063075, 15.985984], [5.700616, 6.59026, 14.995612], [0.305949, 8.121579, 16.964967], [3.682406, 5.737305, 13.358425], [1.267602, 7.442012, 13.396086], [0.281431, 1.332576, 19.571174], [0.3684, 3.534398, 17.955293], [4.799644, 2.680621, 19.56797], [5.76646, 2.005505, 15.985474], [3.592307, 3.534366, 14.988369], [4.648364, 5.062602, 16.962397], [1.561555, 2.671456, 13.389009], [5.615631, 4.385824, 13.379099], [4.373018, 16.620719, 19.571724], [4.713229, 0.477275, 17.955256], [2.437541, 17.96905, 19.568116], [3.405098, 17.294591, 15.984065], [1.488708, 0.474604, 14.989354], [2.541943, 2.006042, 16.960921], [5.666922, 17.977852, 13.373064], [3.505394, 1.3362, 13.362793], [2.263888, 13.5631, 19.571713], [2.351593, 15.765683, 17.955937], [0.328197, 14.911171, 19.567551], [1.297478, 14.238881, 15.985761], [5.57642, 15.772202, 14.991604], [0.18022, 17.295235, 16.962057], [3.561112, 14.913133, 13.36324], [1.13982, 16.618352, 13.361506]]}}, "notes_on_the_results": {"warnings": ["One barrier is too near zero for this method to settle the type of alignment."]}, "run_times": ["r²SCAN+rVV10 relaxation of a free sheet in VASP, on 9×9 k-points (3 atoms): 256 s on 16 vCPUs (AMD EPYC).", "r²SCAN and HSE06 bands of a free sheet in VASP, on 18×18 k-points (3 atoms): 174 s on 16 vCPUs (Intel Xeon).", "r²SCAN bands of a free sheet with spin–orbit coupling in VASP, on 36×36 k-points (3 atoms): 240 s on 16 vCPUs (Intel Xeon).", "r²SCAN+rVV10 relaxation of a free sheet in VASP, on 9×6 k-points (8 atoms): 1,278 s on 16 vCPUs (Intel Xeon).", "r²SCAN and HSE06 bands of a free sheet in VASP, on 12×10 k-points (8 atoms): 581 s on 60 vCPUs (AMD EPYC).", "r²SCAN bands of a free sheet with spin–orbit coupling in VASP, on 12×10 k-points (8 atoms): 486 s on 60 vCPUs (Intel Xeon).", "r²SCAN+rVV10 search for the stack's spacing in VASP, on 4×2 k-points (78 atoms): 2,245 s on 60 vCPUs (AMD EPYC).", "r²SCAN+rVV10 relaxation of the stack in VASP, on 4×2 k-points (78 atoms): 1,776 s on 60 vCPUs (AMD EPYC).", "r²SCAN+rVV10 energy and dipole of the stack in VASP, on 4×2 k-points (78 atoms): 1,240 s on 60 vCPUs (AMD EPYC).", "r²SCAN+rVV10 energy and dipole of the stack's lower sheet in VASP, on 4×2 k-points (30 atoms): 209 s on 60 vCPUs (AMD EPYC).", "r²SCAN+rVV10 energy and dipole of the stack's upper sheet in VASP, on 4×2 k-points (48 atoms): 870 s on 60 vCPUs (AMD EPYC)."]}